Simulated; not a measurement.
{"formula": "MgIr2Al3", "space_group": "Cmmm", "property": "optical response and colour of a metal", "method": {"name": "r²SCAN", "program": "dft", "known_error": "In our tests on 21 metals, its reflectance near 633 nm missed the measured one by 4 percentage points in the median, but by 19 to 28 in copper, TiN and AuAl₂, and in an earlier test by 38 in VN."}, "notes": ["The spectrum is that of independent particles, without local fields or spin–orbit coupling. The free electrons' damping isn't calculated, but taken as 0.1 eV. The transitions between bands are smeared by 0.1 eV, and their lifetimes, which would smooth peaks and dips, are left out.", "A reflectance is a flat surface's at normal incidence, and the colour is that of its mirror reflection in daylight. They and ε are means over polarisations. The film is free-standing and has that mean ε, and the sunlight is AM1.5G. The sphere is far smaller than the wavelength, and a value for a range is a mean over photon energy.", "The lowest plasmon is taken as the first energy at which ε₁ rises through zero with an ε₂ under 2, or under 5 if that zero is sharp. The strongest peak of energy loss can lie far higher. Over 8 eV ε₁ often grazes zero, so the plasmon can be many eV wide, and another zero could have counted. Its energy hasn't been tested against measurement."], "values": {"unscreened_plasma_energy_of_free_electrons_eV": 6.32, "least_unscreened_plasma_energy_over_polarisations_eV": 5.62, "polarisation_of_plasmon_and_onset": "along a", "lowest_plasmon_eV": 18.42, "interband_onset_eV": null, "reflectance_percent": {"450 nm": 29, "550 nm": 40, "633 nm": 51, "650 nm": 53}, "permittivity_at_633_nm": {"ε1": -4.0, "ε2": 4.2}, "interband_ε2": {"0.5 eV": 30, "0.75 eV": 8.4, "1 eV": 4.6, "1.25 eV": 3.7, "1.5 eV": 3.2, "2 eV": 3.8, "3 eV": 4.3, "5 eV": 8.2}, "plasmonic_quality_−ε1/ε2_at_633_nm": 0.95, "colour_CIELAB": {"L*": 71, "a*": 5, "b*": 15, "C*": 16}, "sunlight_absorbed_by_an_opaque_piece_percent": 36, "daylight_through_a_10_nm_film_percent": 64, "width_of_hyperbolic_range_eV": 0.05, "absorption_of_a_small_sphere_in_water_um2_per_um3": {"400 to 700 nm": 32, "700 to 1350 nm": 10}, "mean_interband_ε2_from_800_to_2500_nm": 7.4}, "structure": {"cell": {"a": 8.419, "b": 8.9, "c": 2.816}, "sites": [["Mg", "2a", 0, 0, 0], ["Ir", "4j", 0, 0.2657, 0.5], ["Al", "2b", 0.5, 0, 0], ["Al", "4e", 0.25, 0.25, 0]], "relaxed_in": "r²SCAN", "starting_structure": "a calculated one from the Alexandria database"}, "ground_state": {"method": "r²SCAN", "program": "dft", "energy_above_hull_meV_per_atom": 83, "magnetic_order": "none"}, "notes_on_the_results": {"notes": ["The free electrons' plasma energy is 6.32 eV (7.0 along a, 6.3 along b and 5.6 along c). The plasmon is given for light polarised along a, where the crystal conducts best. That polarisation's ε₁ first rises through zero at 3.03 eV, but with an ε₂ of 4.3 that is too damped to count as a plasmon. With such a loss a zero counts only if its width is under a fifth of its energy, and this one's width is 2.29 eV. The lowest zero that is sharp, or has little loss, is the plasmon at 18.42 eV.", "Up to 8 eV, the mean ε₂ of the transitions between bands has a local peak of 10 at 5.3 eV. For light polarised along a, the ε₂ of the transitions between bands is already over 1 at 0.3 eV, the lowest energy that is looked at, so no onset is given. A clear window, in which it stays under 1 just above the plasmon, is looked for only where the plasmon lies under 5 eV.", "At 633 nm, by axis, ε is −9.2 + 5.5i along a, −4.7 + 3.9i along b and 1.9 + 3.3i along c. Depending on the polarisation, it reflects 74% along a, 62% along b and 18% along c, a contrast of 57 points by the unrounded values.", "Between 0.5 and 5 eV, a small sphere of it in water absorbs with its most prominent peak at 2.64 eV, where its cross-section for each volume is 39 μm² per μm³ and ε is −2.9 + 3.8i for the polarisation that absorbs most. The sphere's plasmon needs ε₁ near −3.5 and a small ε₂.", "From 1.77 eV to 3.03 eV, ε₁ is negative for one polarisation and positive for another, and that is the widest of several such stretches. But to count as hyperbolic it has to be larger in size than ε₂ in both, and no such range is 0.05 eV wide. Within that stretch it comes nearest at 2.40 eV, where ε is −4.8 + 4.7i along a, −0.22 + 4.3i along b and 3.7 + 3.6i along c.", "The remaining notes are on the crystal's structure and ground state.", "The crystal's relaxation began in space group Cmcm with 12 atoms in the primitive cell, and ended within 0.03 Å of the higher symmetry of space group Cmmm."]}, "run_times": {"this_property": ["r²SCAN single point with independent-particle optics (6 atoms, 576 k-points, 144-point k-mesh for the optics, 70 bands, k·p interpolation between the k-points): 55 s on 4 vCPUs (Intel Xeon)."]}}